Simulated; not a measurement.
{"formula": "C24H40FeN2O4", "space_group": "P-1", "property": "band gap", "method": {"name": "HSE06, without phonons or spin–orbit coupling, but for the values that name the coupling", "program": "dft", "known_error": "In our tests on crystals of molecules or rare-gas atoms, HSE06's gap was 2 to 4.6 eV narrower than our G₀W₀'s and 3.8 narrower than one measured band gap, though 0.3 above one edge of absorption."}, "notes": ["If this gap lies between the filled and the empty d levels of Fe, HSE06 may overstate it, since in pyrite it sets such levels over 1 eV farther apart than GW does (Zhang and Jiang, 2021, Front. Chem. 9, 747972).", "Coordinates of k are in the reciprocal axes of the conventional cell."], "values": {"band_gap_eV": 4.74, "gap_type": "indirect, but nearly direct", "valence_top_at": "zone-boundary point k = (0, 0.5, 0.5)", "conduction_bottom_at": "zone-boundary point k = (0.5, 0, 0)", "least_direct_gap_eV": 4.75, "least_direct_gap_at": "zone-boundary point k = (0.5, 0, 0)", "band_gap_with_spin_orbit_eV": 4.71}, "structure": {"cell": {"a": 6.305, "b": 9.295, "c": 10.395, "alpha": 87.74, "beta": 103.1, "gamma": 89.72}, "sites": [["N", "2i", 0.2036, 0.5597, 0.9001], ["H", "2i", 0.0172, 0.4409, 0.7487], ["H", "2i", 0.0858, 0.8329, 0.8016], ["H", "2i", 0.0611, 0.6134, 0.9079], ["H", "2i", 0.1356, 0.597, 0.6955], ["H", "2i", 0.1656, 0.1144, 0.7899], ["H", "2i", 0.1597, 0.7428, 0.1358], ["H", "2i", 0.1683, 0.3074, 0.5778], ["H", "2i", 0.1752, 0.8068, 0.5539], ["H", "2i", 0.2314, 0.4771, 0.9733], ["H", "2i", 0.2974, 0.4637, 0.5356], ["H", "2i", 0.3167, 0.9594, 0.5162], ["H", "2i", 0.3344, 0.6325, 0.9161], ["H", "2i", 0.3273, 0.178, 0.4048], ["H", "2i", 0.3536, 0.8947, 0.6825], ["H", "2i", 0.3829, 0.321, 0.8142], ["H", "2i", 0.3392, 0.6669, 0.3887], ["H", "2i", 0.4694, 0.3309, 0.3721], ["H", "2i", 0.4413, 0.9378, 0.0795], ["H", "2i", 0.4767, 0.8223, 0.3568], ["H", "2i", 0.5058, 0.4789, 0.7698], ["Fe", "1a", 0, 0, 0], ["C", "2i", 0.0231, 0.067, 0.8147], ["C", "2i", 0.0197, 0.0829, 0.1792], ["C", "2i", 0.1487, 0.8578, 0.1459], ["C", "2i", 0.1661, 0.504, 0.7653], ["C", "2i", 0.2203, 0.1009, 0.1376], ["C", "2i", 0.3204, 0.3679, 0.6029], ["C", "2i", 0.2999, 0.9607, 0.1178], ["C", "2i", 0.316, 0.2381, 0.1025], ["C", "2i", 0.331, 0.8622, 0.5806], ["C", "2i", 0.3572, 0.4151, 0.7451], ["C", "2i", 0.4818, 0.2338, 0.437], ["C", "2i", 0.5071, 0.2757, 0.5795], ["O", "2i", 0.2063, 0.3542, 0.0993], ["O", "2i", 0.5005, 0.232, 0.0761]], "relaxed_in": "r²SCAN+rVV10", "starting_structure": "a measured one from the Crystallography Open Database"}, "ground_state": {"method": "r²SCAN+rVV10", "program": "dft", "energy_above_hull_meV_per_atom": 102, "band_gap_eV": 3.0, "magnetic_order": "none"}, "notes_on_the_results": {"notes": ["The gap with spin–orbit coupling is HSE06's, less the 0.03 eV that the coupling takes from the gap in r²SCAN on this structure.", "The remaining notes are on the crystal's structure and ground state.", "Its volume ends 8% smaller than in the measured structure from which it began. The calculation leaves out thermal and zero-point expansion."]}, "run_times": {"this_property": ["HSE06 single point with band energies (71 atoms, 12 k-points, bands at 6 k-points): 34 s on 16 vCPUs (Intel Xeon).", "r²SCAN single point, 2 runs (71 atoms): 17 s (16 k-points) and 27 s (60 k-points) on 16 vCPUs (Intel Xeon).", "r²SCAN single point with band energies, 2 runs (71 atoms, 16 k-points): 18 s (bands at 38 k-points) and 42 s (bands at 104 k-points) on 16 vCPUs (Intel Xeon).", "r²SCAN+SOC single point with band energies (71 atoms, 16 k-points, with a search for the band edges over many further k-points): 30 s on 16 vCPUs (Intel Xeon).", "Together these used 45 vCPU-minutes.", "Of these, the runs added for a study of the band edges with spin–orbit coupling (methods run: r²SCAN, r²SCAN+SOC) used 36 vCPU-minutes.", "A calculation may also rest on runs that weren't added for it."]}}